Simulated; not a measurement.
{"formula": "TiCr2Mn", "space_group": "F-43m", "property": "magnetocrystalline anisotropy and orbital moments", "method": {"name": "r²SCAN with spin–orbit coupling, by second variation with a local stand-in for r²SCAN's exchange–correlation kernel in the spins' response", "program": "dft", "known_error": "We haven't tested its orbital moments against measurements."}, "notes": ["Orbital moments are means over a site's atoms, within atomic spheres, in second variation, and positive where parallel to the atom's spin.", "The finest k-mesh has 729 points, with 43 empty bands and a smearing of 0.1 eV.", "The remaining notes are on the crystal's structure and ground state.", "r²SCAN puts the magnetic metals Cr, Fe and Co too low in energy beside many of their compounds, so one that has been made can seem unstable, most of all where that element is among its competing phases.", "r²SCAN can give a metal moments that are too large, or that the real one lacks, and can choose the wrong order.", "r²SCAN's large moments on Cr made several metals' volumes over 5% too large in our tests."], "values": {"anisotropy_constant_MJ_per_m3": null, "spin_magnetisation_T": 0.18, "orbital_moments_μB": {"spins along a": {"Ti": -0.01, "Cr1": -0.019, "Cr2": -0.01, "Mn": 0.008}}}, "structure": {"cell": {"a": 5.969}, "sites": [["Ti", "4a", 0, 0, 0], ["Cr", "4b", 0.5, 0.5, 0.5], ["Cr", "4c", 0.25, 0.25, 0.25], ["Mn", "4d", 0.75, 0.75, 0.75]], "relaxed_in": "r²SCAN", "starting_structure": "a calculated one from the Open Quantum Materials Database"}, "ground_state": {"method": "r²SCAN", "program": "dft", "energy_above_hull_meV_per_atom": 102, "magnetic_order": "ferrimagnetic"}, "notes_on_the_results": {"notes": ["In the calculated order, spins are opposed in all of the Cr1–Cr2 pairs at 2.58 Å and in all of the Cr1–Mn pairs at 2.58 Å. An element's sites are numbered as they come in the structure. The real crystal's pattern can be another.", "Spin–orbit coupling is added to the collinear state by second variation. In r²SCAN the spin moments within atomic spheres are Ti −0.66, Cr1 −2.61, Cr2 2.09, Mn 2.28 μB.", "The crystal and its order are cubic, so to second order in the coupling no direction is favoured. The fourth-order constant that is left isn't calculated. In a metal it is usually some hundredths of a MJ/m³, but can be much more where an atom has a large orbital moment."]}, "run_times": {"this_property": ["r²SCAN single point with force-theorem magnetic anisotropy (4 atoms, 9×9×9 k-mesh, spin-polarised): 42 s on 4 vCPUs (Intel Xeon)."]}}